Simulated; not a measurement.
{"formula": "CaRh2Ga2", "space_group": "P4/nmm", "property": "relaxed structure and formation energy", "method": {"name": "r²SCAN", "program": "dft", "known_error": "On alloys and other crystals with few anions or none in our tests, it missed measured formation enthalpies by 0.05 eV per atom and volumes by 1.5% on average. Its competing phases and elements may have used any of our builds. Put on one zero, their energies agreed within 0.13 meV per atom in nine of ten, but about one magnetic run in fifty ended in another state."}, "notes": ["A learned potential took the relaxation's first steps, and DFT finished it. No distortion of lower symmetry was looked for, except any that an order of spins or orbitals brings, so the crystal may be unstable against one.", "The hull is built from a list of measured and predicted phases of these elements, in the same method. Most of those were relaxed by a learned potential and then loosely by DFT, which in a few left the potential's cell as it was.", "In our tests the cohesive energies of 22 transition metals missed by 0.4 eV per atom on average, and a compound carries its elements' errors in proportion.", "The states at the Fermi level are averaged over about 0.1 eV.", "A label such as Rh1 counts that element's sites, in the structure's order.", "The formation energy is relative to fcc Ca, fcc Rh and α-Ga."], "values": {"formation_energy_eV_per_atom": -0.763, "energy_above_hull_meV_per_atom": 14, "cohesive_energy_eV_per_atom": 4.49, "band_gap_eV": 0.0, "states_at_fermi_level_per_eV_per_atom": 0.33, "unenhanced_sommerfeld_coefficient_mJ_per_K2_per_mol_of_atoms": 0.78, "density_g_per_cm3": 7.09, "volume_Å3_per_atom": 18.05, "magnetic_order": "none", "dimensions_of_bonding": 3, "is_polar": false, "nearest_neighbours_Å": {"Rh–Ga": 2.46, "Ca–Rh": 3.16}, "neighbours": {"Ca": "8 Rh (4 at 3.16 and 4 at 3.32 Å) and 8 Ga (4 at 3.23 and 4 at 3.35 Å)", "Rh1": "4 Ga at 2.46 Å, 4 Rh at 3.03 Å and 4 Ca at 3.16 Å [distorted cuboctahedron]", "Rh2": "5 Ga (1 at 2.46 and 4 at 2.47 Å) and 4 Ca at 3.32 Å", "Ga1": "4 Rh at 2.47 Å, 4 Ga at 3.03 Å and 4 Ca at 3.35 Å", "Ga2": "5 Rh at 2.46 Å and 4 Ca at 3.23 Å"}, "lowest_mixture_of_other_formulas": [{"formula": "CaRhGa", "space_group": "P4/nmm", "share_of_atoms": 0.6, "formation_energy_eV_per_atom": -0.764, "structure_is_from": "Alexandria"}, {"formula": "RhGa", "space_group": "Pm-3m", "share_of_atoms": 0.4, "formation_energy_eV_per_atom": -0.727, "structure_is_from": "the Materials Project"}], "energy_above_that_mixture_meV_per_atom": -13}, "structure": {"origin_choice": 2, "cell": {"a": 4.291, "c": 9.801}, "sites": [["Ca", "2c", 0.25, 0.25, 0.2373], ["Rh", "2a", 0.75, 0.25, 0], ["Rh", "2c", 0.25, 0.25, 0.6255], ["Ga", "2b", 0.75, 0.25, 0.5], ["Ga", "2c", 0.25, 0.25, 0.8767]], "relaxed_in": "r²SCAN", "before_relaxation": {"source": "a calculated one from the Open Quantum Materials Database", "space_group": "P4/nmm", "origin_choice": 2, "cell": {"a": 4.321, "c": 9.927}, "sites": [["Ca", "2c", 0.25, 0.25, 0.237], ["Rh", "2a", 0.75, 0.25, 0], ["Rh", "2c", 0.25, 0.25, 0.6262], ["Ga", "2b", 0.75, 0.25, 0.5], ["Ga", "2c", 0.25, 0.25, 0.8757]]}}, "notes_on_the_results": {"notes": ["The crystal lies 14 meV per atom above another structure of this formula, one from OQMD in space group I4/mmm. That structure has a formation energy of −0.777 eV per atom and 18.1 Å³ per atom, and is listed with 5 atoms in its primitive cell. On its own mesh of k-points, that structure's gap is zero in r²SCAN.", "No lower state came from starting with parallel or opposed spins."]}, "run_times": {"relaxation_and_ground_state": ["The learned potential PET-MAD, first guess at the structure, which DFT may not use (10 atoms): 8 s on 4 vCPUs (Intel Xeon).", "r²SCAN single point, 8 runs (10 atoms): from 8 s (192 k-points, light settings) to 18 s (192 k-points, spin-polarised, light settings) on 4 vCPUs (AMD EPYC), summing to 1.7 min.", "r²SCAN single point, 4 runs (20 atoms, spin-polarised, light settings): from 11 s (98 k-points) to 19 s (96 k-points) on 16 vCPUs (AMD EPYC), summing to 58 s.", "r²SCAN relaxation (10 atoms, 216 k-points, 5 steps): 18 s on 4 vCPUs (AMD EPYC).", "r²SCAN single point with band energies (10 atoms, 256 k-points, bands at 126 k-points): 10 s on 16 vCPUs (AMD EPYC).", "Together these used 27 vCPU-minutes."]}}